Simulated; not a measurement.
{"material": "EuSi₂ on 4H-SiC(0001)", "family": "contacts to silicon carbide", "design": {"semiconductor": "4H-SiC", "face": "(0001)", "contact": "EuSi2"}, "method": "Our DFT code. The contact is strained by up to 7% to fit the semiconductor's face, in up to eight orientations. For each, the learned potential PET-MAD searches where the two crystals end and how their outer atoms lie. Cells are ranked by its interface energy plus its energy for straining 1 nm of the contact. The lowest four, of those within 0.4 J/m² of the lowest, are relaxed in r²SCAN with PAW at 480 eV. Each alternates semiconductor and contact, with no vacuum and two interfaces, which are searched separately. Unless the face is polar, its barrier is the mean of the two. The electrostatic potential in the semiconductor's middle places the bulk's HSE06 band edges against r²SCAN's Fermi level, and the result is the mean over the cells. A cell's k-mesh is shifted to leave out the zone's centre and its other high-symmetry points, so that r²SCAN's narrow gap holds the Fermi level back less. VASP supplied the edges' small steps from the k-mesh to the true extrema, and the valence edge's rise by spin–orbit coupling.", "check_against_measurements": {"summary": "This method failed its comparison with measurements on such contacts. Against 8 published barriers of cleanly laid or reacted contacts on bare 6H-SiC, it was 0.39 eV off (root mean square), and 0.18 eV too high on average. Seven more, on oxygen-covered 3C-SiC, were 0.71 eV too low. Over all 15, the difference between two contacts was 0.51 eV off, which is worse than the 0.41 eV of predicting none, and had the right sign in only 12 of 23 pairs that differ by 0.2 eV or more. Most compounds, and interface energies, are unchecked. The calculated gaps are 0.11 to 0.14 eV under the measured ones in Hara's thesis (Kyoto University). So these values are this method's, and aren't known to be a real contact's.", "properties": {}}, "no_result": "1 of its 1 cells gave no result, as their electrons didn't reach self-consistency, their distances or energies were impossible, or their runs were lost.", "run_times": ["structure search with the learned potential PET-MAD (218 atoms): 909 s on 16 vCPUs (AMD EPYC).", "r²SCAN relaxation in our DFT code (218 atoms): 931 s on 16 vCPUs (AMD EPYC).", "a step, with no result as it stopped with an error, 2 runs: 8,119 to 8,562 s each on 16 vCPUs (AMD EPYC)."]}